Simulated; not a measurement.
{"series": "Reduction of M(III) with only water's ligands, at a net charge of 0, to M(II), with a proton for each electron", "what_changes": "the element M", "about": "These values are gathered from the members' own records, and the series may have further members that aren't given here. A pair of members is compared in the methods that have both. The methods disagree on it if two put it in opposite orders, each by more than any stated margin, and it's otherwise too close to tell if one is within that margin. Signs are counted likewise. A percentage is null where the mean size is within the margin. Agreement between methods doesn't show that they're right.", "quantities": [{"quantity": "standard potential against the hydrogen electrode, in V, with 12 outer waters", "methods_and_checks": ["Single points in def2-TZVPD and SMD water, with any CCSD(T) in a local approximation (DLPNO) and near its basis limit, on B3LYP-D4's structures and vibrations of the lowest forms that a learned potential proposed, at 25 °C. Any CCSD(T) has ωB97M-V's outer waters. All methods share their arrangements, which scatter by about 6 kJ/mol a solute, so small differences between members may be chance. Against 76 potentials that were measured, or follow from measured constants, ωB97M-V's values with 12 outer waters were 0.20 V off on average (34% of their mean size), with a mean error of +0.12. The other methods' average misses were: PBE0-D3(BJ) 0.19, r²SCAN-D4 0.31, CCSD(T) 0.08 (on 12). Between like-charged cases that differ only in the ion or the ligand, the 104 changes were off by 35% of their measured mean size, and 96% of the 83 of 0.2 V or more had the right sign. Within one oxidation state, the 46 changes were off by 14% of their measured mean size, and 100% of the 35 of 0.2 V or more had the right sign. The check of ωB97M-V, whose marks were 0.3 V, 50% and 85%, was passed."], "members": [{"member": "Cr", "note": "[Cr(OH)₃(H₂O)₃] + H⁺ + e⁻ ⇌ [Cr(OH)₂(H₂O)₂] + 2 H₂O.", "ωB97M-V": -0.45, "PBE0-D3(BJ)": -0.42, "r²SCAN-D4": -0.95}, {"member": "Mn", "note": "[Mn(OH)₃(H₂O)₃] + H⁺ + e⁻ ⇌ [Mn(OH)₂(H₂O)₄].", "ωB97M-V": 0.87, "PBE0-D3(BJ)": 0.82, "r²SCAN-D4": 0.27}, {"member": "Fe", "note": "[Fe(OH)₃(H₂O)₃] + H⁺ + e⁻ ⇌ [Fe(OH)₂(H₂O)₄].", "ωB97M-V": 0.74, "PBE0-D3(BJ)": 0.62, "r²SCAN-D4": 0.03}, {"member": "Co", "note": "[Co(OH)₃(H₂O)₃] + H⁺ + e⁻ ⇌ [Co(OH)₂(H₂O)₄].", "ωB97M-V": 1.55, "PBE0-D3(BJ)": 1.71, "r²SCAN-D4": 0.79}, {"member": "Ni", "note": "[Ni(OH)₃(H₂O)₃] + H⁺ + e⁻ ⇌ [Ni(OH)₂(H₂O)₄].", "ωB97M-V": 2.12, "PBE0-D3(BJ)": 2.06, "r²SCAN-D4": 1.34}, {"member": "Cu", "note": "[Cu(OH)₃(H₂O)] + H₂O + H⁺ + e⁻ ⇌ [Cu(OH)₂(H₂O)₃].", "ωB97M-V": 2.41, "PBE0-D3(BJ)": 2.17, "r²SCAN-D4": 1.54}, {"member": "Ru", "note": "[Ru(OH)₃(H₂O)₃] + H⁺ + e⁻ ⇌ [Ru(OH)₂(H₂O)₄].", "ωB97M-V": -0.07, "PBE0-D3(BJ)": -0.25, "r²SCAN-D4": -0.65}], "agreement": {"margin": 0.05, "all methods": {"on_each_member's_sign": {"agree": 6, "disagree": 0, "too_close_to_tell": 1}, "on_each_pair's_order": {"agree": 21, "disagree": 0}}, "PBE0-D3(BJ) against ωB97M-V": {"on_each_member's_sign": {"agree": 7, "disagree": 0}, "on_each_pair's_order": {"agree": 21, "disagree": 0}, "mean_difference": -0.0657, "mean_absolute_difference_as_percent_of_the_mean_size": 10.2, "mean_absolute_difference_in_changes_between_members_as_percent_of_their_mean_size": 12.3}, "r²SCAN-D4 against ωB97M-V": {"on_each_member's_sign": {"agree": 6, "disagree": 0, "too_close_to_tell": 1}, "on_each_pair's_order": {"agree": 21, "disagree": 0}, "mean_difference": -0.686, "mean_absolute_difference_as_percent_of_the_mean_size": 58.5, "mean_absolute_difference_in_changes_between_members_as_percent_of_their_mean_size": 12.1}}}, {"quantity": "standard potential against the hydrogen electrode, in V, with no outer waters", "methods_and_checks": ["Single points in def2-TZVPD and SMD water, with any CCSD(T) in a local approximation (DLPNO) and near its basis limit, on B3LYP-D4's structures and vibrations of the lowest forms that a learned potential proposed, at 25 °C. Each species' form was chosen by ωB97M-V, allowing for outer waters, and so needn't be its lowest without them, or in another method. Against 76 potentials that were measured, or follow from measured constants, ωB97M-V's values with no outer waters were 0.47 V off on average (83% of their mean size), with a mean error of +0.43. The other methods' average misses were: PBE0-D3(BJ) 0.36, r²SCAN-D4 0.27, LC-ωPBE-D3(BJ) 0.44, CCSD(T) 0.29 (on 12). Between like-charged cases that differ only in the ion or the ligand, the 104 changes were off by 29% of their measured mean size, and 99% of the 83 of 0.2 V or more had the right sign. Within one oxidation state, the 46 changes were off by 18% of their measured mean size, and 100% of the 35 of 0.2 V or more had the right sign. The check of ωB97M-V, whose marks were 0.3 V, 50% and 85%, was missed."], "members": [{"member": "Cr", "note": "[Cr(OH)₃(H₂O)₃] + H⁺ + e⁻ ⇌ [Cr(OH)₂(H₂O)₃] + H₂O.", "ωB97M-V": -0.32, "PBE0-D3(BJ)": -0.31, "r²SCAN-D4": -0.86, "LC-ωPBE-D3(BJ)": -0.2}, {"member": "Mn", "note": "[Mn(OH)₃(H₂O)₃] + H⁺ + e⁻ ⇌ [Mn(OH)₂(H₂O)₃] + H₂O.", "ωB97M-V": 0.72, "PBE0-D3(BJ)": 0.64, "r²SCAN-D4": 0.04, "LC-ωPBE-D3(BJ)": 0.72}, {"member": "Fe", "note": "[Fe(OH)₃(H₂O)₃] + H⁺ + e⁻ ⇌ [Fe(OH)₂(H₂O)₃] + H₂O.", "ωB97M-V": 0.8, "PBE0-D3(BJ)": 0.66, "r²SCAN-D4": 0.06, "LC-ωPBE-D3(BJ)": 0.95}, {"member": "Co", "note": "[Co(OH)₃(H₂O)₃] + H⁺ + e⁻ ⇌ [Co(OH)₂(H₂O)₄].", "ωB97M-V": 1.54, "PBE0-D3(BJ)": 1.67, "r²SCAN-D4": 0.74, "LC-ωPBE-D3(BJ)": 1.51}, {"member": "Ni", "note": "[Ni(OH)₃(H₂O)₃] + H⁺ + e⁻ ⇌ [Ni(OH)₂(H₂O)₄].", "ωB97M-V": 1.85, "PBE0-D3(BJ)": 1.73, "r²SCAN-D4": 1.04, "LC-ωPBE-D3(BJ)": 1.74}, {"member": "Cu", "note": "[Cu(OH)₃(H₂O)] + H₂O + H⁺ + e⁻ ⇌ [Cu(OH)₂(H₂O)₃].", "ωB97M-V": 2.11, "PBE0-D3(BJ)": 1.9, "r²SCAN-D4": 1.23, "LC-ωPBE-D3(BJ)": 1.97}, {"member": "Ru", "note": "[Ru(OH)₃(H₂O)₃] + H⁺ + e⁻ ⇌ [Ru(OH)₂(H₂O)₄].", "ωB97M-V": -0.26, "PBE0-D3(BJ)": -0.49, "r²SCAN-D4": -0.8, "LC-ωPBE-D3(BJ)": -0.45}], "agreement": {"margin": 0.05, "all methods": {"on_each_member's_sign": {"agree": 6, "disagree": 0, "too_close_to_tell": 1}, "on_each_pair's_order": {"agree": 19, "disagree": 1, "too_close_to_tell": 1}}, "PBE0-D3(BJ) against ωB97M-V": {"on_each_member's_sign": {"agree": 7, "disagree": 0}, "on_each_pair's_order": {"agree": 19, "disagree": 1, "too_close_to_tell": 1}, "mean_difference": -0.0914, "mean_absolute_difference_as_percent_of_the_mean_size": 12.1, "mean_absolute_difference_in_changes_between_members_as_percent_of_their_mean_size": 12.8}, "r²SCAN-D4 against ωB97M-V": {"on_each_member's_sign": {"agree": 6, "disagree": 0, "too_close_to_tell": 1}, "on_each_pair's_order": {"agree": 20, "disagree": 0, "too_close_to_tell": 1}, "mean_difference": -0.713, "mean_absolute_difference_as_percent_of_the_mean_size": 65.7, "mean_absolute_difference_in_changes_between_members_as_percent_of_their_mean_size": 13.6}, "LC-ωPBE-D3(BJ) against ωB97M-V": {"on_each_member's_sign": {"agree": 7, "disagree": 0}, "on_each_pair's_order": {"agree": 20, "disagree": 1}, "mean_difference": -0.0286, "mean_absolute_difference_as_percent_of_the_mean_size": 9.7, "mean_absolute_difference_in_changes_between_members_as_percent_of_their_mean_size": 13.4}}}]}